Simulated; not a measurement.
{"formula": "BaHgF4", "space_group": "C2/c", "property": "refractive index and optical absorption", "method": {"name": "r²SCAN by independent particles, moved to HSE06's gap, without excitons, local fields, phonons or spin–orbit coupling", "program": "dft", "known_error": "In our tests on 54 crystals with direct gaps over 1.2 eV, it missed the refractive index measured below the gap by 3% on average, while Abbe numbers were about a quarter too high, and absorption near the edge was often only half the measured."}, "notes": ["If p, d or f levels of Hg form a band edge, spin–orbit coupling mixes them, which can brighten a weak or forbidden transition, though not one that parity forbids, and can shrink the spread between polarisations.", "The onsets rest on HSE06's gap, which is too narrow in such halides, and leave out excitons, which lower a real edge and so take back part of that error. In our tests on five, that gap lay from 1.5 eV under the measured edge of absorption to 0.3 above it.", "The remaining notes are on the crystal's structure and ground state.", "The gap of a halide in r²SCAN is typically 25 to 35% too narrow, by our tests.", "With spin–orbit coupling a gap in r²SCAN is usually too narrow, so it needn't be nearer the real one than the gap without."], "caution": "Some of these results are doubtful; see the notes after them.", "structure": {"cell": {"a": 12.724, "b": 6.076, "c": 6.129, "beta": 114.15}, "sites": [["Ba", "4e", 0, 0.2335, 0.25], ["Hg", "4c", 0.25, 0.25, 0], ["F", "8f", 0.1155, 0.4375, 0.0257], ["F", "8f", 0.1393, 0.0327, 0.6444]], "relaxed_in": "r²SCAN", "starting_structure": "a calculated one from the Open Quantum Materials Database"}, "values": {"refractive_index_at_long_wavelengths": 1.59, "electronic_permittivity": 2.53, "refractive_index_at_589_nm": 1.61, "refractive_index_at_589_nm_by_polarisation": {"nearly perpendicular to the ab plane": 1.58, "along b": 1.61, "at 8° from a": 1.63}, "birefringence_at_long_wavelengths": 0.042, "birefringence_at_589_nm": 0.045, "abbe_number": 52, "onset_of_direct_absorption_at_1_per_μm_eV": 5.32, "onset_above_band_gap_eV": 0.84, "onset_of_direct_absorption_at_10_per_μm_eV": 6.14, "direct_absorption_at_589_nm_per_μm": 0, "efficiency_of_an_ideal_solar_cell_0.5_μm_thick_by_direct_absorption_percent": 0.0}, "ground_state": {"method": "r²SCAN", "program": "dft", "energy_above_hull_meV_per_atom": 26, "magnetic_order": "none"}, "notes_on_the_results": {"notes": ["Every transition is moved up by 1.33 eV, which makes the least direct gap 4.54 eV, as in HSE06. The band gap in HSE06 is 4.49 eV, and without phonons nothing is absorbed between the two.", "The transition across r²SCAN's least direct gap, at Γ, is forbidden or nearly so: its Kane energy 2|p|²/m is under 0.01 eV. The first transition at that point whose mean Kane energy is 1 eV or more lies 1.44 eV higher.", "Direct absorption that is under 1 per μm, but can still matter in a thick piece, begins at the least direct gap of 4.54 eV.", "Some polarisation reaches 1 per μm at 5.15 eV, and at 5.57 eV all of them do, a spread of 0.42 eV. The first polarisation lies at 36° from c and the last at 14° from a, 64° apart.", "Up to 12 eV, the mean ε₂, smoothed by 0.1 eV, has peaks of 1.4 at 7.5 eV and 1.6 at 9.0 eV.", "Spin–orbit coupling, which is left out, narrows the least direct gap by 0.11 eV, and may move the onsets by as much."]}, "run_times": {"this_property": ["HSE06 single point with band energies (12 atoms, 3×3×3 k-mesh, bands at 6 k-points): 9 s on 16 vCPUs (AMD EPYC).", "r²SCAN single point with independent-particle optics (12 atoms, 100 k-points, 112 bands, k·p interpolation between the k-points): 99 s on 4 vCPUs (Intel Xeon).", "r²SCAN single point with independent-particle optics (12 atoms, 100 k-points, 1 k-point for the optics, 32 empty bands): 30 s on 4 vCPUs (Intel Xeon).", "Together these used 11 vCPU-minutes."]}}